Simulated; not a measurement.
{"formula": "Zn2NCl", "space_group": "Pna2_1", "property": "Pockels effect", "method": {"name": "r²SCAN perturbation theory for χ⁽²⁾, the Raman tensors, the Born charges and the vibrations at Γ, in a clamped cell at 0 K and at low optical frequency", "program": "The DFT code, with our own scripts for combining those by Veithen, Gonze and Ghosez's formula", "known_error": "In our tests on ten bulk crystals with gaps over 1.5 eV in r²SCAN, a main entry was typically 16% from the measured one and 0.6 to 1.3 times it, but three or four times off against films of AlN and GaN, and other entries were rougher."}, "notes": ["r is in Voigt's notation, with x, y and z along a, b and c. Symmetry gives the entries that aren't listed, and all change sign in the inverted crystal.", "Each largest value is over all polarisations of the light and directions of the field. The field's sense, which isn't given, is the one that makes r positive, and its parts' signs follow that.", "A field E changes the refractive index n by −n³rE/2.", "The remaining notes are on the crystal's structure and ground state.", "The gap in r²SCAN is typically 20 to 30% too narrow, by our tests."], "structure": {"cell": {"a": 6.117, "b": 7.412, "c": 5.95}, "sites": [["Zn", "4a", 0.0169, 0.0263, 0], ["Zn", "4a", 0.1096, 0.6671, 0.1895], ["N", "4a", 0.082, 0.1288, 0.7237], ["Cl", "4a", 0.0856, 0.615, 0.733]], "relaxed_in": "r²SCAN", "starting_structure": "a calculated one from the Materials Project"}, "values": {"largest_r_pm_per_V": 11.1, "largest_n3r_pm_per_V": 96.2, "largest_n3r_over_the_permittivity_along_the_field_pm_per_V": 3.23, "of_the_largest_r": {"light_polarised": "along a", "field": "along c", "electrons_part_pm_per_V": 0.45, "ions_part_pm_per_V": 10.6, "clamped_permittivity_along_the_field": 33.2, "vibrations_that_give_most": [{"frequency_cm-1": 61, "part_pm_per_V": 8.54, "kinetic_energy": "67% on Cl and 32% on Zn"}, {"frequency_cm-1": 28, "part_pm_per_V": 2.98, "kinetic_energy": "98% on Zn"}]}, "of_the_largest_n3r_over_the_permittivity": {"light_polarised": "at θ = 81° from z and φ = 0° from x", "field": "at θ = 53° from z and φ = 0° from x", "refractive_index": 2.057, "r_pm_per_V": 6.85, "electrons_part_pm_per_V": 0.36, "ions_part_pm_per_V": 6.5, "clamped_permittivity_along_the_field": 18.4, "vibrations_that_give_most": [{"frequency_cm-1": 61, "part_pm_per_V": 4.86, "kinetic_energy": "67% on Cl and 32% on Zn"}, {"frequency_cm-1": 28, "part_pm_per_V": 1.78, "kinetic_energy": "98% on Zn"}]}, "r_pm_per_V": {"r13": -11.1, "r23": -9.39, "r33": 6.09, "r51": -2.0, "r42": -1.79}, "electrons_parts_pm_per_V": {"r13": -0.45, "r23": -0.61, "r33": 1.24, "r51": -0.43, "r42": -0.61}, "ions_parts_pm_per_V": {"r13": -10.6, "r23": -8.77, "r33": 4.85, "r51": -1.56, "r42": -1.18}, "refractive_indices_for_light_polarised": {"along a": 2.056, "along b": 2.092, "along c": 2.104}}, "ground_state": {"method": "r²SCAN", "program": "dft", "energy_above_hull_meV_per_atom": 0, "magnetic_order": "none"}, "notes_on_the_results": {"notes": ["The electrons' response keeps r²SCAN's own gap, which is about 2.6 eV on its k-mesh, though a mesh can miss the band edges. The cell is clamped, as above its acoustic resonances, so the part that a piezoelectric strain adds is left out.", "An assumed error of 0.06 eV/Å² in the force constants could change the largest r by about 1.92 pm/V.", "The product n³r is largest for about the same light and field as r.", "An assumed error of 0.06 eV/Å² in the force constants could change the r in the largest n³r over the permittivity by about 1.13 pm/V."]}, "run_times": {"this_property": ["r²SCAN DFPT Raman tensors and χ⁽²⁾ with their ground state (16 atoms, 48 k-points, 180-point k-mesh for the density and further k-points of its own for the field's response): 7.1 min on 16 vCPUs (Intel Xeon).", "r²SCAN DFPT Γ-point phonons, permittivity and Born charges with their ground state (16 atoms, 72 k-points, further k-points of its own for the field's response): 3.7 min on 16 vCPUs (AMD EPYC).", "Together these used 2.9 vCPU-hours."]}}